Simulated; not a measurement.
{"formula": "Ba2(TeO2)(TeO3)", "space_group": "Pm", "property": "Raman spectrum", "method": {"name": "harmonic modes at Γ, from force constants, Born charges and Raman tensors by perturbation theory in r²SCAN, with Placzek's formula for a powder's areas at 532 nm and 300 K, off resonance", "program": "The DFT code, with our own scripts for the modes, their symmetries and their areas", "known_error": "In our tests on 40 insulators, half of 110 measured Raman lines were met within 1.4%, and nine in ten within 7%; the line of largest area was the one that is measured strongest in 8 of 10 crystals (whose spectra we took from memory), and no efficiency was set against a measured one."}, "notes": ["Strongest means of largest area. Widths aren't calculated, and a narrow line may stand taller.", "Only a few kinds of bond are examined in naming a mode's motion, so it may also stretch others.", "Stability away from Γ wasn't calculated.", "The values leave out spin–orbit coupling."], "caution": "Some of these results are doubtful; see the notes after them.", "structure": {"cell": {"a": 4.557, "b": 5.973, "c": 7.169, "beta": 107.08}, "sites": [["Ba", "1a", 0, 0, 0], ["Ba", "1b", 0.3273, 0.5, 0.6427], ["Te", "1a", 0.7165, 0, 0.4633], ["Te", "1b", 0.604, 0.5, 0.1764], ["O", "1a", 0.2917, 0, 0.4289], ["O", "2c", 0.4915, 0.2592, 0.9894], ["O", "2c", 0.8311, 0.2358, 0.642]], "relaxed_in": "r²SCAN", "starting_structure": "a calculated one from the Alexandria database"}, "values": {"lines_allowed_by_symmetry": 24, "strongest_line_cm-1": 631, "strongest_line_percent_of_area": 25, "strongest_line_efficiency_1e-9_per_cm_per_sr": 380, "total_efficiency_1e-9_per_cm_per_sr": 1500, "lines": [{"frequency_cm-1": 52, "symmetry": "A′", "area_percent_of_strongest": 18, "kinetic_energy_and_motion": "Te 87%"}, {"frequency_cm-1": 61, "symmetry": "A″", "area_percent_of_strongest": 38, "kinetic_energy_and_motion": "Te 49%, Ba 37%"}, {"frequency_cm-1": 72, "symmetry": "A″", "area_percent_of_strongest": 16, "kinetic_energy_and_motion": "Te 46%, O 30%, Ba 24%; shifts TeO₃ groups"}, {"frequency_cm-1": 77, "symmetry": "A′", "area_percent_of_strongest": 13, "kinetic_energy_and_motion": "Ba 76%, Te 17%"}, {"frequency_cm-1": 81, "symmetry": "A′", "area_percent_of_strongest": 13, "kinetic_energy_and_motion": "Ba 60%, Te 34%"}, {"frequency_cm-1": 92, "symmetry": "A″", "area_percent_of_strongest": 9, "kinetic_energy_and_motion": "Ba 71%, Te 20%"}, {"frequency_cm-1": 102, "symmetry": "A′", "area_percent_of_strongest": 3, "kinetic_energy_and_motion": "Ba 57%, Te 30%"}, {"frequency_cm-1": 114, "symmetry": "A′", "area_percent_of_strongest": 7, "kinetic_energy_and_motion": "Te 48%, Ba 43%"}, {"frequency_cm-1": 115, "symmetry": "A′", "area_percent_of_strongest": 3, "kinetic_energy_and_motion": "Ba 52%, Te 35%"}, {"frequency_cm-1": 163, "symmetry": "A″", "area_percent_of_strongest": 6, "kinetic_energy_and_motion": "O 79%; turns TeO₃ groups"}, {"frequency_cm-1": 167, "symmetry": "A″", "area_percent_of_strongest": 1, "kinetic_energy_and_motion": "O 94%; turns TeO₃ groups"}, {"frequency_cm-1": 175, "symmetry": "A″", "area_percent_of_strongest": "<1", "kinetic_energy_and_motion": "O 91%; turns TeO₂ groups"}, {"frequency_cm-1": 188, "symmetry": "A′", "area_percent_of_strongest": "<1", "kinetic_energy_and_motion": "O 89%; turns TeO₂ groups"}, {"frequency_cm-1": 193, "symmetry": "A″", "area_percent_of_strongest": 1, "kinetic_energy_and_motion": "O 100%; turns TeO₂ groups"}, {"frequency_cm-1": 195, "symmetry": "A′", "area_percent_of_strongest": 3, "kinetic_energy_and_motion": "O 87%; turns TeO₃ groups"}, {"frequency_cm-1": 305, "symmetry": "A″", "area_percent_of_strongest": 16, "kinetic_energy_and_motion": "O 96%; bends TeO₃ groups"}, {"frequency_cm-1": 321, "symmetry": "A′", "area_percent_of_strongest": 19, "kinetic_energy_and_motion": "O 92%; bends TeO₃ groups"}, {"frequency_cm-1": 338, "symmetry": "A′", "area_percent_of_strongest": 7, "kinetic_energy_and_motion": "O 93%; bends TeO₂ groups"}, {"frequency_cm-1": 356, "symmetry": "A′", "area_percent_of_strongest": 9, "kinetic_energy_and_motion": "O 87%; bends TeO₃ groups"}, {"frequency_cm-1": 606, "symmetry": "A″", "area_percent_of_strongest": 16, "kinetic_energy_and_motion": "O 88%; stretches Te–O antisymmetrically"}, {"frequency_cm-1": 631, "symmetry": "A′", "area_percent_of_strongest": 100, "kinetic_energy_and_motion": "O 89%; stretches Te–O antisymmetrically"}, {"frequency_cm-1": 663, "symmetry": "A′", "area_percent_of_strongest": 29, "kinetic_energy_and_motion": "O 91%; stretches Te–O symmetrically"}, {"frequency_cm-1": 674, "symmetry": "A″", "area_percent_of_strongest": 12, "kinetic_energy_and_motion": "O 87%; stretches Te–O antisymmetrically"}, {"frequency_cm-1": 736, "symmetry": "A′", "area_percent_of_strongest": 51, "kinetic_energy_and_motion": "O 92%; stretches Te–O"}], "optical_modes_by_where_symmetry_allows_them": {"Raman and infrared": "14A′ + 10A″"}, "mean_electronic_permittivity": 3.92}, "ground_state": {"method": "r²SCAN", "program": "dft", "energy_above_hull_meV_per_atom": 83, "magnetic_order": "none"}, "notes_on_the_results": {"notes": ["In the vibration at 631 cm⁻¹, with the largest move of an atom taken as 0.1 Å, the first-order changes of length include −0.02 to +0.11 Å for Te–O (1.87 to 1.93 Å long, and changing most at 1.88) and −0.03 to +0.01 Å for Ba–O (2.74 to 2.97 Å long, and changing most at 2.97).", "For the three strongest lines, the sites with at least 15% of the kinetic energy are: O1 (86%) in the A′ line at 631 cm⁻¹; O3 (87%) in the A′ line at 736 cm⁻¹; Te2 (44%) and Ba2 (36%) in the A″ line at 61 cm⁻¹. An element's sites are numbered in the structure's order.", "With a least direct gap of only 1.06 eV in r²SCAN, the Raman strengths are rough, and in our test a gap of 1.2 eV gave ZnO the wrong strongest line. They grow fast as a gap narrows, so any error in the gap shows in them, and a laser of 2.33 eV that is near the real gap, or above it, gives other strengths, by resonance.", "Polar modes are given at their transverse frequencies, with only the Raman area that is scattered within about 15 cm⁻¹ of those. Their longitudinal and oblique waves scatter at other frequencies, up to 749 cm⁻¹, and are left out of the lines, the total and the shares.", "The remaining notes are on the crystal's structure and ground state.", "The crystal's relaxation began in space group P1 with 9 atoms in the primitive cell, and ended within 0.03 Å of the higher symmetry of space group Pm.", "At its size, the gap in r²SCAN is typically 20 to 40% too narrow, by our tests, and can be under half the real one."]}, "run_times": {"this_property": ["r²SCAN DFPT Γ-point phonons, permittivity and Born charges with their ground state (9 atoms, 144 k-points, further k-points of its own for the field's response): 3.1 min on 16 vCPUs (Intel Xeon).", "r²SCAN DFPT Raman tensors and χ⁽²⁾ with their ground state (9 atoms, 80 k-points, 378-point k-mesh for the density and further k-points of its own for the field's response): 12 min on 16 vCPUs (Intel Xeon).", "Together these used 4.1 vCPU-hours."]}}